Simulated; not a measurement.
{"formula": "BaHgS2", "space_group": "Pmc2_1", "property": "the gap, split-off energies, and Rashba and valley splittings of an insulator", "method": {"name": "a study of the band edges with spin–orbit coupling, starting from the crystal as relaxed in r²SCAN+rVV10", "program": "dft", "settings": {"functional": "r2SCAN"}, "run_in": "r²SCAN with spin–orbit coupling", "as_run": ["The DFT code calculated the crystal again in r²SCAN with spin–orbit coupling, self-consistently and with no atom moved."], "in_general": "The DFT code finds the band edges self-consistently with spin–orbit coupling, on the ground state's structure. A Rashba or other linear coefficient is half the slope at which the spins' branches part, from where time reversal joins them. In r²SCAN, split-off energies lie typically 5% under the measurements in Carrier and Wei (arXiv:cond-mat/0403409). One giant Rashba splitting matches Sakano's photoemission (arXiv:1205.3005). The gaps are too narrow. The DFT code gives the levels and spins. Our own scripts take their differences and slopes, and take the crystal field out of a split-off energy by Hopfield's model."}, "notes": ["The DFT code calculated the crystal again in r²SCAN with spin–orbit coupling, self-consistently and with no atom moved."], "structure": {"cell": {"a": 4.218, "b": 14.363, "c": 7.337}, "sites": [["Ba", "2a", 0, 0.1015, 0], ["Ba", "2a", 0, 0.3911, 0.3221], ["Hg", "2b", 0.5, 0.142, 0.5035], ["Hg", "2b", 0.5, 0.3523, 0.8395], ["S", "2a", 0, 0.2234, 0.6155], ["S", "2b", 0.5, 0.0159, 0.2745], ["S", "2b", 0.5, 0.262, 0.1067], ["S", "2b", 0.5, 0.4688, 0.6142]], "relaxed_in": "r²SCAN+rVV10", "starting_structure": "a measured one from the Crystallography Open Database"}, "values": {"band_gap_with_spin–orbit_coupling_in_r²SCAN_in_eV": 1.45, "split-off_energy_of_the_valence_edge_in_r²SCAN_in_eV": null, "spin_splitting_at_the_valence_edge_in_r²SCAN_in_meV": 8, "linear_coefficient_of_the_valence_edge's_spin_splitting_in_r²SCAN_in_eV_Å": null, "share_of_Rashba's_pattern_in_the_valence_edge's_spins_in_r²SCAN_in_%": null, "share_of_the_valence_edge's_spins_on_one_axis_in_r²SCAN_in_%": null, "overall_share_of_the_valence_edge's_spins_on_one_axis_in_r²SCAN_in_%": null, "split-off_energy_of_the_conduction_edge_in_r²SCAN_in_eV": null, "spin_splitting_at_the_conduction_edge_in_r²SCAN_in_meV": 0, "linear_coefficient_of_the_conduction_edge's_spin_splitting_in_r²SCAN_in_eV_Å": 0.03, "share_of_Rashba's_pattern_in_the_conduction_edge's_spins_in_r²SCAN_in_%": 0, "share_of_the_conduction_edge's_spins_on_one_axis_in_r²SCAN_in_%": null, "overall_share_of_the_conduction_edge's_spins_on_one_axis_in_r²SCAN_in_%": null, "valley_splitting_of_the_valence_edge_in_r²SCAN_in_meV": 0}, "notes_on_the_results": {"notes": ["Band gap with the coupling: 1.45 eV, indirect, from a point near k = (0.06, 0, 0) to the zone-boundary point k = (0, 0.5, 0), against 1.46 eV without it. At the conduction edge's k-point the direct gap is only 45 meV wider. Here k is in the reciprocal axes of the conventional cell.", "Without the coupling, neither edge is a threefold level that lies clear of the other bands, so no split-off energy is given.", "Spins at the valence edge: the band's two branches lie 8.3 meV apart. The edge lies 0.093 Å⁻¹ from Γ, where time reversal makes them meet, and 33 meV higher than the band there. That is more than the splitting, so the edge has been moved by something else, and no linear coefficient describes it. Close to Γ the band's branches part by 2αk, with α of 0.60 eV Å along [1 0 0], 0.07 along [0 1 0], and next to nothing at right angles to both, which doesn't count as the edge's.", "Spins at the conduction edge: the band's two branches lie within 1 meV of each other. Near the zone-boundary point k = (0, 0.5, 0) they have no splitting that is linear in k, or one with a coefficient under 0.05 eV Å."]}, "run_times": {"this_calculation": ["r²SCAN single point, 2 runs (16 atoms): 15 s (24 k-points) and 32 s (84 k-points) on 4 vCPUs (AMD EPYC).", "r²SCAN single point with band energies (16 atoms, 24 k-points, bands at 44 k-points): 10 s on 16 vCPUs (AMD EPYC).", "r²SCAN single point with band energies, 2 runs (16 atoms, 24 k-points): 18 s (bands at 8 k-points) and 18 s (bands at 7 k-points) on 4 vCPUs (AMD EPYC).", "r²SCAN+SOC single point with band energies (16 atoms, 24 k-points, with a search for the band edges over many further k-points): 2.0 min on 16 vCPUs (Intel Xeon).", "Together these used 41 vCPU-minutes."]}}